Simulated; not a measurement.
{"formula": "Sr2BiCoO6", "space_group": "I4/m", "property": "phonon spectrum", "method": {"name": "harmonic phonons by finite displacements in r²SCAN+U", "program": "Our DFT code for the forces and phonopy 4.13 for the interpolation, with our own scripts for the force constants and sums", "known_error": "In our tests of r²SCAN, 11 of 136 crystals with a measured structure had an imaginary mode, and in 7 crystals whose lowest mode was at 20i to 73i cm⁻¹, VASP's lay within 9 cm⁻¹ of it."}, "notes": ["The force constants are from frozen waves at 4 distinct wavevectors, on a superlattice that is at least 11 Å across.", "The LO–TO splitting is from Born charges and ε∞ found by perturbation theory in our DFT code with PBEsol+U, on the crystal as relaxed in PBEsol+U, with a U of 3.32 eV on Co, so the longitudinal modes and the highest frequency are less sure than the rest.", "The zone's boundary is listed only where a wave doubles the cell.", "The dispersion's lines are in the reciprocal axes of the conventional cell, and run from Γ up to the wave that doubles the primitive cell. A point with * is interpolated, which is least sure for the lowest branches, and can make a real mode imaginary. At ζ = 0 the longitudinal modes have their shift for that direction.", "A negative frequency is an imaginary one.", "Wavevectors q are in the reciprocal axes of the conventional cell.", "The vibrations are calculated without spin–orbit coupling, which can shift them with such heavy atoms.", "The remaining notes are on the crystal's structure and ground state.", "In our tests on oxides, the gap in r²SCAN with a U missed measured ones by 0.5 eV on average, and was about as often too wide as too narrow.", "r²SCAN+U can choose the wrong magnetic order, or give one to a crystal that really has none."], "caution": "Some of these results are doubtful; see the notes after them.", "values": {"has_imaginary_modes": true, "most_imaginary_frequency_cm-1": -66, "most_imaginary_at": "Γ", "highest_frequency_cm-1": 673, "optical_frequencies_at_gamma_cm-1": [-66, -66, 122, 122, 141, 141, 152, 152, 211, 211, 223, 235, 236, 236, 272, 285, 285, 300, 357, 357, 372, 457, 490, 547, 553, 553, 657], "frequencies_at_zone_boundary_cm-1": {"q = (1/2, 1/2, 0)": [-57, 76, 85, 101, 103, 128, 129, 137, 137, 138, 179, 219, 228, 235, 245, 253, 258, 267, 284, 301, 344, 350, 395, 402, 464, 544, 548, 548, 599, 673], "q = (1/2, 0, 1/2)": [50, 74, 79, 87, 97, 112, 127, 160, 160, 169, 171, 187, 208, 210, 223, 260, 267, 270, 309, 313, 319, 337, 389, 399, 505, 516, 518, 537, 638, 667], "q = (0, 0, 1)": [62, 62, 86, 86, 93, 125, 126, 126, 141, 184, 184, 224, 224, 231, 243, 280, 280, 283, 292, 292, 311, 311, 402, 415, 494, 543, 553, 553, 600, 673]}, "dispersion_cm-1": {"(ζ, 0, 0)": {"ζ = 0": [-66, -66, 0, 0, 0, 122, 141, 141, 141, 152, 152, 211, 223, 226, 235, 236, 253, 272, 285, 300, 357, 357, 359, 372, 457, 490, 547, 553, 609, 657], "ζ = 1/2*": [59, 62, 76, 100, 102, 111, 128, 144, 147, 148, 165, 184, 208, 234, 257, 258, 268, 275, 284, 287, 332, 342, 391, 397, 501, 519, 540, 546, 609, 668], "ζ = 1": [62, 62, 86, 86, 93, 125, 126, 126, 141, 184, 184, 224, 224, 231, 243, 280, 280, 283, 292, 292, 311, 311, 402, 415, 494, 543, 553, 553, 600, 673]}, "(ζ, ζ, 0)": {"ζ = 0": [-66, -66, 0, 0, 0, 122, 141, 141, 141, 152, 152, 211, 223, 226, 235, 236, 253, 272, 285, 300, 357, 357, 359, 372, 457, 490, 547, 553, 609, 657], "ζ = 1/8*": [-67, -16, 30, 42, 52, 121, 134, 139, 141, 150, 152, 209, 217, 224, 238, 249, 252, 272, 282, 297, 357, 364, 365, 370, 461, 497, 547, 552, 608, 659], "ζ = 1/4*": [-65, 57, 59, 95, 102, 116, 121, 134, 146, 150, 156, 197, 217, 220, 245, 251, 264, 274, 282, 288, 353, 364, 378, 380, 465, 518, 546, 550, 606, 665], "ζ = 1/2": [-57, 76, 85, 101, 103, 128, 129, 137, 137, 138, 179, 219, 228, 235, 245, 253, 258, 267, 284, 301, 344, 350, 395, 402, 464, 544, 548, 548, 599, 673]}, "(0, 0, ζ)": {"ζ = 0": [-66, -66, 0, 0, 0, 122, 122, 141, 141, 152, 152, 211, 211, 223, 236, 236, 272, 285, 285, 294, 357, 357, 367, 372, 457, 490, 553, 553, 646, 657], "ζ = 1/2*": [55, 55, 80, 80, 118, 118, 118, 122, 143, 143, 163, 220, 220, 227, 252, 255, 255, 277, 285, 285, 345, 345, 389, 391, 483, 489, 551, 551, 640, 664], "ζ = 1": [62, 62, 86, 86, 93, 125, 126, 126, 141, 184, 184, 224, 224, 231, 243, 280, 280, 283, 292, 292, 311, 311, 402, 415, 494, 543, 553, 553, 600, 673]}}, "density_of_states": {"bin_width_cm-1": 40, "percent_of_modes": [1, 7, 11, 12, 6, 10, 10, 9, 6, 5, 2, 1, 4, 8, 0, 3, 3], "percent_imaginary": 0.8}, "mean_frequency_cm-1": null, "zero_point_energy_meV_per_atom": null, "vibrational_entropy_J_per_K_mol_atoms": null, "isochoric_heat_capacity_J_per_K_mol_atoms": null}, "structure": {"cell": {"a": 5.724, "c": 8.042}, "sites": [["Sr", "4d", 0, 0.5, 0.25], ["Bi", "2a", 0, 0, 0], ["Co", "2b", 0, 0, 0.5], ["O", "4e", 0, 0, 0.2642], ["O", "8h", 0.2008, 0.3026, 0]], "relaxed_in": "r²SCAN+U (U = 2.3 eV on Co)", "starting_structure": "a calculated one from the Alexandria database"}, "ground_state": {"method": "r²SCAN+U", "program": "our DFT code", "energy_above_hull_meV_per_atom": 36, "magnetic_order": "antiferromagnetic"}, "notes_on_the_results": {"notes": ["There are imaginary modes at 2 of the 4 wavevectors that were calculated. The lowest calculated mode is 66i cm⁻¹ at Γ. It has 86% of its kinetic energy on O and 14% on Sr. O moves furthest. So the crystal would distort at 0 K, unless zero-point motion prevents it. Heat can make such a structure stable, which harmonic phonons can't show.", "The optical frequencies at Γ are without the shift of the longitudinal modes, which takes none above the highest.", "The sums over the modes don't count as values, since they need every mode to be real. With every imaginary mode, which is 0.8% of all, taken as a real one of the same size, the sums over the zone give a mean frequency of 278 cm⁻¹, a zero-point energy of 51.8 meV per atom, and at 298 K an entropy of 25.2 and a heat capacity of 20.9 J/(K·mol of atoms). The lowest gap in the spectrum runs from 415 to 457 cm⁻¹.", "The forces are those of its calculated antiferromagnetic order at 0 K."]}, "run_times": {"this_property": ["Our DFT code, r²SCAN+U single point, 46 runs (spin-polarised): from 11 s (20 atoms, 108 k-points) to 65 s (40 atoms, 54 k-points) on 16 vCPUs (AMD EPYC), summing to 32 min.", "Our DFT code, PBEsol+U single point, 5 runs (20 atoms, spin-polarised): from 8 s (36 k-points, light settings) to 24 s (150 k-points) on 4 vCPUs (AMD EPYC), summing to 65 s.", "Our DFT code, PBEsol+U single point (20 atoms, 256 k-points, spin-polarised): 12 s on 16 vCPUs (AMD EPYC).", "Our DFT code, PBEsol+U search for the lowest filling of the orbitals, 2 runs (20 atoms, 18 k-points, spin-polarised, light settings): 4 to 29 s each on 4 vCPUs (AMD EPYC).", "Our DFT code, PBEsol+U relaxation (20 atoms, 72 k-points, spin-polarised, 6 steps): 12 s on 16 vCPUs (AMD EPYC).", "Our DFT code, PBEsol+U single point with band energies, 2 runs (20 atoms, 150 k-points, spin-polarised): 9 s (bands at 11 k-points) and 23 s (bands at 99 k-points) on 16 vCPUs (AMD EPYC).", "Our DFT code, PBEsol+U DFPT permittivity and Born charges with their ground state (20 atoms, 150 k-points, further k-points of its own for the field's response, spin-polarised): 90 s on 16 vCPUs (AMD EPYC).", "phonopy, phonon spectrum and thermal properties from given force constants (10 atoms): 5 s on 4 vCPUs (AMD EPYC).", "phonopy, phonon density of states from given force constants (10 atoms): 4 s on 4 vCPUs (AMD EPYC).", "phonopy, phonon dispersion from given force constants (10 atoms): 2 s on 4 vCPUs (AMD EPYC).", "Together these used 9.3 vCPU-hours."]}}